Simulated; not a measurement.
{"formula": "Ca2Pt3O8", "space_group": "R-3m", "property": "doping limits", "method": {"name": "r²SCAN supercells of the charged native defects, at one k-point, corrected for their size, and set against HSE06's band edges", "program": "VASP 6.6.1, with our DFT code for the band edges and the permittivity, and pydefect 0.10.1 for the correction", "known_error": "Where two crystals' limits differed by 0.75 eV or more, the one with the lower value had reached the higher measured carrier density in 26 of 26 p-type pairs, mostly against three oxides, and 36 of 47 n-type ones, and in wide gaps the limits can be too hopeful by 0.7 eV or more."}, "notes": ["The limits are from vacancies of Ca, Pt and O; interstitial Ca, Pt and O; the antisites O on Ca, O on Pt, Ca on O, Pt on O, Pt on Ca and Ca on Pt. Net charges are in brackets, with any spin. With its electrons paired, each is taken at its usual charges, or, if it has none, at growing charges of both signs, up to one that is too great for it, and beyond 4 only as far as its ions' full charges lead. Unpaired electrons are tried where one of those states has a level for them. A listed state needn't be the defect's stable one anywhere in the gap, and at a high charge may include carriers that the host traps beside it. The supercell has 78 atoms, and its images lie 10.8 Å apart. There, at one mean-value k-point, away from Γ, VASP relaxed 86 defect structures with PBEsol, and then, with r²SCAN, each defect's best at each charge that it held. A relaxation stops, often at its first step in the second functional, once it is predicted to gain under 4 meV more in the first or 8 meV in the second, and that gain is counted. One that runs out of steps may have up to 50 meV left. The size correction (after Kumagai and Oba) uses a static permittivity of 7.4 to 9.5 by axis.", "A limit is the Fermi level at which the first of these native defects costs nothing, and says nothing of whether a dopant dissolves or is shallow.", "The remaining notes are on the crystal's structure and ground state.", "In our tests on compounds of Rh, Ir, Pd, Pt or Au with oxygen or a halogen, the gap in r²SCAN was typically 30 to 50% narrower than HSE06's, which may itself be too wide."], "caution": "The crystal's structure or ground state is in some doubt; see the notes after the results.", "structure": {"cell": {"a": 6.223, "c": 15.366}, "sites": [["Ca", "6c", 0, 0, 0.3548], ["Pt", "9d", 0.5, 0, 0.5], ["O", "6c", 0, 0, 0.1045], ["O", "18h", 0.149, 0.851, 0.2377]], "relaxed_in": "r²SCAN", "starting_structure": "a measured one from the Crystallography Open Database"}, "values": {"host_band_gap_eV": 2.91, "p_type_limit_above_valence_band_eV": -0.54, "n_type_limit_below_conduction_band_eV": 0.66, "growth_for_these_limits": "the one that needs the least gas"}, "ground_state": {"method": "r²SCAN", "program": "our DFT code", "energy_above_hull_meV_per_atom": 0, "magnetic_order": "none"}, "notes_on_the_results": {"notes": ["Aligned by the mean electrostatic potential, HSE06's valence-band top lies 0.98 eV below r²SCAN's, and its conduction-band bottom 0.56 eV above r²SCAN's, whose gap is 1.37 eV with the supercell's settings. These values leave out spin–orbit coupling, which widens the ground state's gap by 0.06 eV. In compounds of Pt, HSE06's gap may err either way, and the limits with it, which we haven't checked. The chemical potentials are bounded by the crystal's competing phases, calculated in our DFT code with r²SCAN at 0 K, and by O₂ at 1000 K and 1 bar, with free energies from CODATA and the NIST-JANAF tables. Any lower form of its own formula is ignored.", "p-type limit: −0.54 eV, counted from the valence-band top into the gap, and so inside the band. Only with the Fermi level there would interstitial Pt (4+) cost nothing. In a gap this wide, the error in that edge leaves it open whether p-type doping is hindered. This is with chemical potentials, counted from the elements at 0 K, of −6.04 eV for Ca, −0.53 eV for Pt and −0.80 eV for O, in equilibrium with solid CaPtO₃ from the Materials Project and solid CaPt₃O₆ (structure by analogy). By these energies the crystal can't form from O₂ at 1000 K and 1 bar (−1.10 eV for O), so the growth that needs the least of that gas is taken, whether or not it is the best. For p-type doping it is usually the worst. The limit depends on how stable solid CaPt₃O₆ really is, for which only a predicted structure was used.", "In that growth, with the Fermi level at the valence-band top, the formation energies, in the order in which the donors would pin it, are 2.17 eV for interstitial Pt (4+), 1.28 eV for interstitial Ca (2+), 2.04 eV for interstitial Pt (3+, spin 1/2), 2.57 eV for interstitial Pt (2+), 3.05 eV for Ca on O (2+), 2.05 eV for Pt on Ca (+, spin 1/2), 2.31 eV for Pt on O (+, spin 1/2), 3.84 eV for Ca on O (+, spin 1/2) and 4.97 eV for interstitial Pt (+, spin 1/2). Where a defect costs more at a greater charge, by these energies it never takes that charge with the Fermi level in the gap. Interstitial Pt (4+) has 6 O at 2.05 Å.", "n-type limit: 0.66 eV, counted from the conduction-band bottom into the gap. With the Fermi level there, Ca on Pt (2−) costs nothing. This is in the same growth. The limit depends on how stable solid CaPt₃O₆ really is, for which only a predicted structure was used.", "In that growth, with the Fermi level at the conduction-band bottom, the formation energies, in the order in which the acceptors would pin it, are −1.31 eV for Ca on Pt (2−), −0.43 eV for the Ca vacancy (2−), 0.09 eV for Ca on Pt (−, spin 1/2), 0.48 eV for the Pt vacancy (4−), 0.43 eV for the Pt vacancy (3−, spin 1/2), 0.98 eV for Pt on O (4−), 0.67 eV for Pt on O (2−, spin 1), 2.01 eV for O on Pt (6−), 1.85 eV for O on Pt (5−, spin 1/2), 1.24 eV for Pt on O (3−, spin 1/2), 2.06 eV for O on Pt (4−), 2.60 eV for Ca on O (4−), 1.99 eV for O on Pt (3−, spin 1/2), 1.47 eV for interstitial O (2−), 2.22 eV for O on Ca (3−, spin 1/2), 3.02 eV for O on Ca (4−), 0.85 eV for the Ca vacancy (−, spin 1/2), 2.77 eV for Ca on O (3−, spin 1/2), 2.09 eV for O on Ca (2−), 1.21 eV for Pt on O (−, spin 1/2), 2.48 eV for O on Pt (2−, spin 1), 1.67 eV for interstitial O (−, spin 1/2), 3.36 eV for Ca on O (2−), 3.34 eV for O on Ca (−, spin 1/2), 3.74 eV for O on Pt (−, spin 1/2) and 4.23 eV for Ca on O (−, spin 1/2). Where a defect costs more at a greater charge, by these energies it never takes that charge with the Fermi level in the gap. Ca on Pt (2−) has 6 O at 2.28 to 2.33 Å, where Pt had 6 O at 2.03 Å.", "The O vacancy (2+), the O vacancy (+), O on Ca (2+), O on Ca (+), O on Pt (2+), O on Pt (+), Ca on O (4+), Ca on O (3+), Pt on O (2+) and Pt on Ca (2+) are left out, since each doesn't hold that charge here, and takes electrons from the valence band or from distant atoms. Whether a defect holds a charge was tested only in PBEsol or r²SCAN, so a state that is left out might be held with the Fermi level between r²SCAN's band edge and HSE06's. The p-type limit lies beyond r²SCAN's own band edge, so such a state could pin the Fermi level sooner. A hole or an electron in a wide orbital that is made of a band's own states is taken to move with that band's edge from r²SCAN to HSE06. The formation energies above include that change, which is 0.56 eV for interstitial Pt (+, spin 1/2), 0.98 eV for Pt on O (+, spin 1/2), 0.98 eV for Pt on Ca (+, spin 1/2) and 0.56 eV for Pt on O (3−, spin 1/2).", "The remaining notes are on the crystal's structure and ground state.", "Learned potentials relaxed some other structures of this formula and put them higher, and DFT didn't calculate them, so one may still be lower."]}, "run_times": {"this_property": ["Our DFT code, r²SCAN single point (13 atoms, 4×4×4 k-mesh): 6 s on 4 vCPUs (AMD EPYC).", "Our DFT code, HSE06 single point with band energies (13 atoms, 108 k-points, bands at 2 k-points): 61 s on 16 vCPUs (AMD EPYC).", "Our DFT code, r²SCAN single point with band energies (13 atoms, 5×5×5 k-mesh, bands at 4 k-points): 7 s on 4 vCPUs (AMD EPYC).", "Our DFT code, r²SCAN DFPT Γ-point phonons, permittivity and Born charges with their ground state (13 atoms, 108 k-points, further k-points of its own for the field's response): 32 s on 16 vCPUs (AMD EPYC).", "pydefect, finite-size charge corrections, 124 runs: 2 to 4 s each on 4 vCPUs (AMD EPYC), summing to 4.9 min.", "Its runs, timed or not, include those on the perfect crystal, and any on an element, but not those behind its hull of competing phases."]}}